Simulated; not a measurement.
{"formula": "BaFeB", "space_group": "P4/nmm", "property": "Bader charges", "method": {"name": "r²SCAN+rVV10, with Bader's analysis of the density", "program": "our DFT code", "known_error": "In our tests on over 100 crystals, our DFT code's and VASP's mean charges of an element differed by 0.01 e in the median, and by about 0.3 e at most, in perchlorates, where our DFT code's match a calculation with all the electrons."}, "notes": ["A Bader charge is not an oxidation state: in a salt it's usually smaller, and in an alloy it also counts how the atoms share the space.", "Our own script averages the atoms' charges, and gives any maximum of the density on a bond between two like atoms of a non-metal or metalloid to those atoms.", "Electrons between the atoms, as in an electride, count as an atom's unless the density has a maximum there.", "The remaining notes are on the crystal's structure and ground state.", "r²SCAN puts the magnetic metals Cr, Fe and Co too low in energy beside many of their compounds, so one that has been made can seem unstable, most of all where that element is among its competing phases.", "r²SCAN+rVV10 can give a metal moments that are too large, or that the real one lacks, and can choose the wrong order."], "structure": {"origin_choice": 2, "cell": {"a": 3.719, "c": 9.584}, "sites": [["Ba", "2c", 0.25, 0.25, 0.2844], ["Fe", "2a", 0.75, 0.25, 0], ["B", "2c", 0.25, 0.25, 0.9256]], "relaxed_in": "r²SCAN+rVV10", "starting_structure": "a guess, made by putting other elements into a known structure and scaling its cell"}, "values": {"mean_charges_e": {"Ba": 0.76, "Fe": 0.13, "B": -0.89}, "mean_basin_volumes_Å3": {"Ba": 38.8, "Fe": 12.2, "B": 15.4}}, "ground_state": {"method": "r²SCAN+rVV10", "program": "our DFT code", "energy_above_hull_meV_per_atom": 193, "magnetic_order": "antiferromagnetic"}, "run_times": {"this_property": ["Our DFT code, r²SCAN+rVV10 single point with Bader charges (12 atoms, 392 k-points, spin-polarised): 30 s on 16 vCPUs (Intel Xeon)."]}}